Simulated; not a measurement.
{"formula": "Li3(N2H4)(BH4)3", "space_group": "P2_1", "property": "large polarons", "method": {"name": "r²SCAN, by Fröhlich's model and Feynman's solution of it, from the band masses, the Born charges and the vibrations at Γ", "program": "dft", "known_error": "In our tests on six simple semiconductors and halides, the electrons' coupling lay within 20% of the value that follows from measurements in five (listed by Devreese, arXiv:cond-mat/0004497) and was half of it in CuCl (whose measured phonon we took from memory), and holes, edges of d or f bands and compounds of Pb, Bi or Po weren't tested."}, "notes": ["Masses are in electron masses, at the polar phonons' energy from each band edge, and α is the Fröhlich coupling. The model leaves out short-range forces, which can trap a carrier whatever its α.", "Here k is in the reciprocal vectors of the cell that is given.", "The remaining notes are on the crystal's structure and ground state.", "The gap in r²SCAN is typically 20 to 30% too narrow, by our tests."], "caution": "Some of these results are doubtful; see the notes after them.", "values": {"electron_frohlich_coupling": null, "electron_polaron_binding_meV": null, "electron_polaron_mass_m_e": null, "hole_frohlich_coupling": null, "hole_polaron_binding_meV": null, "hole_polaron_mass_m_e": null, "mean_longitudinal_polar_phonon_meV": null}, "structure": {"cell": {"a": 7.466, "b": 6.889, "c": 7.644, "beta": 92.42}, "sites": [["Li", "2a", 0.0859, 0, 0.3126], ["Li", "2a", 0.2965, 0.4988, 0.2072], ["Li", "2a", 0.3015, 0.2614, 0.7359], ["B", "2a", 0.1191, 0.3188, 0.4322], ["B", "2a", 0.1425, 0.471, 0.9206], ["B", "2a", 0.3855, 0.8592, 0.2595], ["N", "2a", 0.3001, 0.9724, 0.8049], ["N", "2a", 0.4538, 0.8698, 0.7402], ["H", "2a", 0.0085, 0.9045, 0.0859], ["H", "2a", 0.0299, 0.829, 0.5098], ["H", "2a", 0.1004, 0.2897, 0.2745], ["H", "2a", 0.148, 0.6114, 0.0161], ["H", "2a", 0.1881, 0.5246, 0.7761], ["H", "2a", 0.1863, 0.8953, 0.7751], ["H", "2a", 0.2044, 0.4662, 0.4595], ["H", "2a", 0.1994, 0.1799, 0.4984], ["H", "2a", 0.2434, 0.343, 0.9755], ["H", "2a", 0.2704, 0.7711, 0.3363], ["H", "2a", 0.3241, 1.0073, 0.1942], ["H", "2a", 0.3149, 0.9682, 0.9379], ["H", "2a", 0.4424, 0.7576, 0.1434], ["H", "2a", 0.4392, 0.8718, 0.6072], ["H", "2a", 0.4469, 0.7268, 0.7739], ["H", "2a", 0.5052, 0.9047, 0.365]], "relaxed_in": "r²SCAN", "starting_structure": "a measured one from the Crystallography Open Database"}, "ground_state": {"method": "r²SCAN", "program": "dft", "energy_above_hull_meV_per_atom": 94, "magnetic_order": "none"}, "notes_on_the_results": {"notes": ["A vibration at Γ is imaginary, at 66i cm⁻¹, so the crystal would distort. That vibration's kinetic energy is 81% H.", "ε∞ is 2.42. What follows is for the undistorted crystal, and leaves out any vibration that stays imaginary with the long wave's own field. By the others, 1/ε∞ − 1/ε₀, as a mean over directions, is 0.224. The longitudinal polar modes that screen most lie between 11 and 70 meV. One mean stands for them only roughly. Of all this, only ε∞ counts as a value.", "Electrons, at Γ: the conductivity mass is 0.94, and α uses ⟨√m⟩² = 0.95. Summed over the polar modes, α is 4.21, and with a mean phonon of 43 meV the length √(ħ/2mω) is 9.7 Å. The polaron is bound by 190 meV, and its mass is 2.6. None of these numbers for the electrons counts as a value, since the crystal would distort.", "Holes, at the zone-boundary point k = (0.5, 0, 0): the conductivity mass is 3.7, and α uses ⟨√m⟩² = 3.8. Summed over the polar modes, α is 8.33, and with a mean phonon of 43 meV the length √(ħ/2mω) is 4.8 Å. The polaron is bound by 441 meV, and its mass is 190. The polaron's binding and mass are unsure, since so strongly coupled a carrier may well trap itself and hop, which a large polaron's model doesn't describe. None of these numbers for the holes counts as a value, since the crystal would distort.", "The remaining notes are on the crystal's structure and ground state.", "Its volume ends 6% smaller than in the measured structure from which it began, which is beyond the usual error."]}, "run_times": {"this_property": ["r²SCAN DFPT Γ-point phonons, permittivity and Born charges with their ground state (48 atoms, 24 k-points, further k-points of its own for the field's response): 4.2 min on 16 vCPUs (Intel Xeon).", "r²SCAN single point with band energies, 2 runs (48 atoms, 24 k-points, bands at 105 k-points): 9 to 20 s each on 16 vCPUs (AMD EPYC).", "Together these used 74 vCPU-minutes."]}}